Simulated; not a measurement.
{"formula": "K2CaVF6", "space_group": "Fm-3m", "property": "band gap", "method": {"name": "HSE06, without phonons or spin–orbit coupling", "program": "dft", "known_error": "In our tests on 44 magnetic insulators of 3d metals, HSE06 missed the measured gap, mostly an edge of absorption, by 0.7 eV on average, and was usually too wide."}, "notes": ["Whether the gap is direct is judged in the zone of the magnetic cell, which is twice as large as the crystal's primitive cell and folds its bands.", "Excitations within a partly filled d shell can absorb light far below this gap.", "The remaining notes are on the crystal's structure and ground state.", "r²SCAN+U can choose the wrong magnetic order, or give one to a crystal that really has none."], "caution": "The crystal's structure or ground state is in some doubt; see the notes after the results.", "structure": {"cell": {"a": 8.537}, "sites": [["K", "8c", 0.25, 0.25, 0.25], ["Ca", "4a", 0, 0, 0], ["V", "4b", 0.5, 0.5, 0.5], ["F", "24e", 0.2579, 0, 0]], "relaxed_in": "r²SCAN+U (U = 1 eV on V)", "starting_structure": "a calculated one from the Alexandria database"}, "values": {"band_gap_eV": 3.04, "gap_type": "indirect", "least_direct_gap_eV": 3.11, "sizes_of_the_largest_moments_within_atomic_spheres_μB": {"V": 2.26}}, "ground_state": {"method": "r²SCAN+U", "program": "dft", "energy_above_hull_meV_per_atom": 17, "band_gap_eV": 2.2, "magnetic_order": "antiferromagnetic", "kind_of_order_is_decided_in_this_method": false}, "notes_on_the_results": {"notes": ["The remaining notes are on the crystal's structure and ground state.", "The magnetic order is undecided, since the lowest states are too close to rank with confidence.", "The gap depends on the order: in r²SCAN+U and on the same k-points, another state, with a net moment of 3.0 μB per formula unit, has a gap that is 0.08 eV narrower."]}, "run_times": {"this_property": ["HSE06 single point (20 atoms, 32 k-points, spin-polarised): 40 s on 16 vCPUs (Intel Xeon)."]}}